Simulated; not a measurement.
{"title": "Infrared bands before and after a step. First ligand exchange, on amorphous Si₃N₄ with 4.3 NH₂ and 4.3 NH per nm²: SiMe₃(NMe₂) binds at N–H and loses NMe₂ as HNMe₂", "sort": "first ligand exchange", "process": "Steps of this sort occur in an inhibitor's adsorption for area-selective deposition. These molecules and this surface are one of many combinations that were calculated for comparison, and need not be a working process.", "equation": "N–H* + SiMe₃(NMe₂) → N–SiMe₃* + HNMe₂", "notation": "A star marks what is bound to the surface. Me is methyl and NMe₂ is dimethylamido.", "surface": "amorphous Si₃N₄ with 4.3 NH₂ and 4.3 NH per nm²", "molecules": ["SiMe₃(NMe₂), (dimethylamino)trimethylsilane (DMATMS)", "HNMe₂, dimethylamine"], "series": [{"series": "on several surfaces: SiMe₃(NMe₂) binds at X–H and loses NMe₂ as HNMe₂", "what_changes": "the surface", "here": "amorphous Si₃N₄ with 4.3 NH₂ and 4.3 NH per nm²"}], "method": {"structures": "The slab was cut from a glass that learned NEP potentials quenched from the melt, and that r²SCAN+rVV10 relaxed to zero stress. Its lower part is held, and the cut bonds there are capped with H. The learned PET-MAD-S 1.6 annealed both the glass and the slab's top, and r²SCAN+rVV10 then chose among several forms. This is one patch of 1.2 nm² of one glass, whose sites differ from each other and from other patches'. Its top has tetrahedra that share an edge, which may be unusually reactive. A learned potential (or in a few steps a rule) proposed the step's product, and r²SCAN+rVV10 in our DFT code relaxed it and the surface before the step. Lower forms may exist. The periodic cell is 10.73 by 10.87 Å at 87°, with about 10 Å of vacuum along z. For this record each method relaxed all but the 39 held atoms again, in that same cell, by our quasi-Newton optimiser on VASP's forces, to 0.015 eV/Å unless a doubt says otherwise.", "dft": "Plane-wave PAW DFT in VASP 6.6.1, with a cutoff of 520 eV, the Γ point alone, Gaussian smearing of 0.01 eV, a dipole correction, and no spin unless a note says so. A value is r²SCAN+rVV10's unless it names another method.", "vibrations": "Each method's force constants are from central differences of its forces, at ±0.03 Å, or ±0.015 Å for an H on C, N, O, F or another H. Only the atoms whose positions are listed move: the added and the reacting groups, some other groups whose bond to H the step stretches, shortens or turns, and some of the atoms that hold them. The others are held in place, and atoms that a translation of the slab relates share their constants.", "bands": "A band gathers nearby modes with one assignment, and gives their summed intensity and their mean wavenumber, weighted by the intensities of r²SCAN+rVV10's modes. Another method's modes, and those with every moving H replaced by D, are matched by overlap, and left out where that is poor. Modes under 300 cm⁻¹ aren't given, nor the slab's own, nor most that are dark because like groups move out of phase. A band's coupling is the kinetic energy that the held neighbours would have as free masses, as a share of its own. It's stated from 4%, where the band is less sure, and the band is left out from 8%, or from 30% for a ligand's own motion. Some that are given still lie among the slab's own phonons, and would mix with them.", "assignments": "Our code makes the assignments, by each bond's share of the potential energy and the bends' kinetic energies. Shares are rough for bends, and for bonds in a ring or a bridge, so a name with a share under half is unsure too. “On” lists a group's bonded neighbours, and a dash says nothing of a bond's order. Symmetric and antisymmetric compare a bridge's bonds to like atoms, and otherwise the like bonds of the atom that is named first. A skeletal bend changes the directions of the named atom's bonds to heavy atoms. Its share is scaled down above 1100 cm⁻¹, where such motion is mostly recoil. A group is called hydrogen-bonded if its H points towards a C, N, O or F within 2.2 Å, and weakly so within 2.6 Å. Those limits are 2.3 and 2.9 Å for a heavier chalcogen or halogen, and 1.8 and 2.05 Å for a hydride. A force constant is the Cartesian one between the bond's two atoms, along the bond, and not a valence one.", "intensities": "An intensity is the usual double-harmonic one, per mole of cells, for only the named directions of the field. The normal one is from the slope of the whole cell's dipole, so it includes the slab's screening, and is that for a field in the vacuum. That slope is found from the forces in fields of ±0.1 V/Å in PBEsol, and otherwise from the displacements. The in-plane one sums both directions, from PBEsol's Born charges by perturbation theory, with no dipole correction. These are rough on so few k-points, and what their sum misses zero by is taken off the slab's own heavy atoms. ", "anharmonicity": "“With anharmonicity” is an estimate for stretches of H, which takes each bond as a Morse oscillator whose exponent is from DFT's forces at ±0.06 Å, with one exponent for all of a carbon's H. It's rough for hydrogen-bonded groups."}, "known_errors": ["Against 27 measured bands of groups on oxides and nitrides, mostly as powders or films, r²SCAN+rVV10's wavenumbers (with anharmonicity for stretches of H, and otherwise harmonic) are a median 1.5% off, or 27 cm⁻¹, with 11 too high. 25 are within 6%, and the worst is 9% off. Of 24 differences of 20 cm⁻¹ or more between like bands, 19 have the right sign, and their median error is 60%. 2 more measured bands couldn't be matched with a calculated one. 1 hadn't finished, and couldn't turn the verdict. That missed our marks, which were a median of 2.5%, nine in ten within 6%, four signs in five, and differences to 50%.", "Intensities weren't checked on surfaces. In 21 measured bands of 8 small gases, r²SCAN+rVV10's are a median 18% off, and lie between 0.7 and 1.6 times the measured ones, which are themselves unsure by 10 to 20%.", "On 10 structures, letting one more shell of atoms move moved the bands above 1200 cm⁻¹ by a median of under 0.1% (at most 0.9%), and moved or split the lower ones by a median 0.7% (at most 7.4%). The former's intensities of over 10 km/mol changed by a median of under 1% (at most 87%).", "On 10 structures, a cutoff of 800 eV with finer grids (or on a metal a finer k-mesh and semicore shells) moved the bands above 1200 cm⁻¹ by a median 0.4% (at most 0.9%), and moved or split the lower ones by a median 0.2% (at most 2.1%). The former's intensities of over 10 km/mol changed by a median 3% (at most 25%).", "Wavenumbers are unscaled, and are for this one structure at rest, with its periodic images moving in phase. Overtones, Fermi resonances, line widths, temperature, other conformers and sites, and coupling to groups that are held are all left out."], "before_the_step": {"moving_atoms": "Si₄N₅H₉", "modes_given": "24 of 54", "bands": [{"assignment": "antisymmetric N–H stretch of hydrogen-bonded NH₂ on Si", "at": "N94", "modes": 1, "harmonic_per_cm": {"r²SCAN+rVV10": 3643, "rev-vdW-DF2": 3533, "PBEsol": 3540}, "with_anharmonicity_per_cm": 3483, "harmonic_with_D_per_cm": 2690, "normal_intensity_km_per_mol": {"r²SCAN+rVV10": 1.1, "rev-vdW-DF2": 0.9, "PBEsol": 2.4}, "bond_Å": {"r²SCAN+rVV10": 1.007, "rev-vdW-DF2": 1.017, "PBEsol": 1.019}, "force_constant_eV_per_Å2": 43.2, "hydrogen_bond": "2.13 Å from H to N"}, {"assignment": "antisymmetric N–H stretch of NH₂ on Si", "at": "N97", "modes": 1, "harmonic_per_cm": {"r²SCAN+rVV10": 3603, "rev-vdW-DF2": 3500, "PBEsol": 3508}, "with_anharmonicity_per_cm": 3444, "harmonic_with_D_per_cm": 2656, "bond_Å": {"r²SCAN+rVV10": 1.011, "rev-vdW-DF2": 1.02, "PBEsol": 1.022}, "force_constant_eV_per_Å2": 41.9}, {"assignment": "antisymmetric N–H stretch of NH₂ on Si", "at": "N103", "modes": 1, "harmonic_per_cm": {"r²SCAN+rVV10": 3558, "rev-vdW-DF2": 3451, "PBEsol": 3478}, "with_anharmonicity_per_cm": 3401, "harmonic_with_D_per_cm": 2619, "normal_intensity_km_per_mol": {"r²SCAN+rVV10": 0.6, "rev-vdW-DF2": 0.7, "PBEsol": 1.0}, "bond_Å": {"r²SCAN+rVV10": 1.015, "rev-vdW-DF2": 1.024, "PBEsol": 1.025}, "force_constant_eV_per_Å2": 40.8}, {"assignment": "N–H stretch of NH on two Si", "at": "N72", "modes": 1, "harmonic_per_cm": {"r²SCAN+rVV10": 3554, "rev-vdW-DF2": 3448, "PBEsol": 3475}, "with_anharmonicity_per_cm": 3392, "harmonic_with_D_per_cm": 2601, "normal_intensity_km_per_mol": {"r²SCAN+rVV10": 1.5, "rev-vdW-DF2": 1.1, "PBEsol": 1.5}, "in_plane_intensity_km_per_mol": {"PBEsol": 0.3}, "bond_Å": {"r²SCAN+rVV10": 1.01, "rev-vdW-DF2": 1.02, "PBEsol": 1.02}, "force_constant_eV_per_Å2": 42.4}, {"assignment": "symmetric N–H stretch of hydrogen-bonded NH₂ on Si", "at": "N94", "share_percent": 50, "mixed_with": "antisymmetric N–H stretch of weakly hydrogen-bonded NH₂ on Si (50%)", "modes": 1, "harmonic_per_cm": {"r²SCAN+rVV10": 3519, "rev-vdW-DF2": 3411}, "with_anharmonicity_per_cm": 3357, "normal_intensity_km_per_mol": {"r²SCAN+rVV10": 0.2, "rev-vdW-DF2": 0.6}, "bond_Å": {"r²SCAN+rVV10": 1.008, "rev-vdW-DF2": 1.018, "PBEsol": 1.021}, "force_constant_eV_per_Å2": 42.7, "hydrogen_bond": "2.13 Å from H to N"}, {"assignment": "antisymmetric N–H stretch of weakly hydrogen-bonded NH₂ on Si", "at": "N91", "share_percent": 50, "mixed_with": "symmetric N–H stretch of hydrogen-bonded NH₂ on Si (50%)", "modes": 1, "harmonic_per_cm": {"r²SCAN+rVV10": 3517, "rev-vdW-DF2": 3408}, "with_anharmonicity_per_cm": 3354, "bond_Å": {"r²SCAN+rVV10": 1.016, "rev-vdW-DF2": 1.026, "PBEsol": 1.029}, "force_constant_eV_per_Å2": 39.9, "hydrogen_bond": "2.34 Å from H to N"}, {"assignment": "symmetric N–H stretch of NH₂ on Si", "at": "N97 N103", "modes": 2, "harmonic_per_cm": {"r²SCAN+rVV10": 3486, "rev-vdW-DF2": 3384, "PBEsol": 3397}, "range_per_cm": [3476, 3501], "with_anharmonicity_per_cm": 3328, "harmonic_with_D_per_cm": 2520, "bond_Å": {"r²SCAN+rVV10": 1.013, "rev-vdW-DF2": 1.022, "PBEsol": 1.024}, "force_constant_eV_per_Å2": 41.3}, {"assignment": "symmetric N–H stretch of weakly hydrogen-bonded NH₂ on Si", "at": "N91", "modes": 1, "harmonic_per_cm": {"r²SCAN+rVV10": 3442, "rev-vdW-DF2": 3337, "PBEsol": 3313}, "with_anharmonicity_per_cm": 3282, "harmonic_with_D_per_cm": 2490, "bond_Å": {"r²SCAN+rVV10": 1.017, "rev-vdW-DF2": 1.026, "PBEsol": 1.03}, "force_constant_eV_per_Å2": 39.7, "hydrogen_bond": "2.34 Å from H to N"}, {"assignment": "scissor of NH₂ on Si", "at": "N91 N94 N97 N103", "modes": 4, "harmonic_per_cm": {"r²SCAN+rVV10": 1551, "rev-vdW-DF2": 1506, "PBEsol": 1481}, "range_per_cm": [1529, 1594], "by_field_per_cm": {"normal": 1566, "in_plane": 1539}, "harmonic_with_D_per_cm": 1162}, {"assignment": "bend of NH on two Si", "at": "N72", "modes": 1, "harmonic_per_cm": {"r²SCAN+rVV10": 989, "rev-vdW-DF2": 959, "PBEsol": 951}, "harmonic_with_D_per_cm": 787, "normal_intensity_km_per_mol": {"r²SCAN+rVV10": 1.5, "rev-vdW-DF2": 1.2, "PBEsol": 1.3}}, {"assignment": "rock of NH₂ on Si", "at": "N91", "modes": 1, "harmonic_per_cm": {"r²SCAN+rVV10": 948, "rev-vdW-DF2": 926, "PBEsol": 932}, "harmonic_with_D_per_cm": 728}, {"assignment": "rock of NH₂ on Si", "at": "N94 N97 N103", "share_percent": 70, "mixed_with": "Si–N stretch of NH₂ on Si (17%)", "modes": 3, "harmonic_per_cm": {"r²SCAN+rVV10": 864, "rev-vdW-DF2": 845, "PBEsol": 845}, "range_per_cm": [858, 894], "harmonic_with_D_per_cm": 687}, {"assignment": "Si–N stretch of NH₂ on Si", "at": "N91 N94 N97 N103", "share_percent": 63, "mixed_with": "motion of the slab's own bonds (17%)", "modes": 4, "harmonic_per_cm": {"r²SCAN+rVV10": 863, "rev-vdW-DF2": 845, "PBEsol": 863}, "range_per_cm": [806, 875], "by_field_per_cm": {"normal": 858, "in_plane": 864}, "bond_Å": {"r²SCAN+rVV10": 1.727, "rev-vdW-DF2": 1.74, "PBEsol": 1.737}, "force_constant_eV_per_Å2": 20.4}, {"assignment": "Si–N stretch of NH₂ on Si", "at": "N91", "share_percent": 49, "mixed_with": "wag of NH₂ on Si (23%)", "modes": 1, "harmonic_per_cm": {"r²SCAN+rVV10": 772, "rev-vdW-DF2": 748, "PBEsol": 763}, "bond_Å": {"r²SCAN+rVV10": 1.737, "rev-vdW-DF2": 1.751, "PBEsol": 1.748}, "force_constant_eV_per_Å2": 18.9}, {"assignment": "wag of NH₂ on Si", "at": "N103", "share_percent": 77, "coupling_percent": 5, "modes": 1, "harmonic_per_cm": {"r²SCAN+rVV10": 673, "rev-vdW-DF2": 663, "PBEsol": 667}}], "strongest_left_out_for_their_coupling": ["torsion of NH₂ on Si", "antisymmetric Si–N stretch of NH on two Si", "bend of NH on two Si", "symmetric Si–N stretch of NH on two Si", "wag of NH₂ on Si", "skeletal bend at NH on two Si"], "agreement": "rev-vdW-DF2's wavenumbers lie a mean 2.7% below r²SCAN+rVV10's, and it agrees on the order of 36 of 36 pairs of bands 20 to 200 cm⁻¹ apart. PBEsol's wavenumbers lie a mean 2.3% below r²SCAN+rVV10's, and it agrees on the order of 24 of 24 pairs of bands 20 to 200 cm⁻¹ apart.", "positions_Å": "Si61 9.43 2.77 11.02; Si62 6.45 1.77 11.29; Si63 12.20 4.26 11.15; Si71 12.00 1.40 11.97; N72 10.99 -2.04 12.63; H90 11.10 -2.70 13.38; N91 9.00 3.20 12.66; H92 8.55 2.44 13.16; H93 9.85 3.43 13.17; N94 6.19 2.86 12.59; H95 5.35 2.80 13.14; H96 6.90 3.48 12.94; N97 12.35 4.98 12.70; H98 12.03 5.93 12.81; H99 12.09 4.40 13.50; N103 11.51 1.82 13.58; H104 12.27 1.72 14.25; H105 10.73 1.27 13.92"}, "after_the_step": {"moving_atoms": "Si₇C₃H₁₇N₅", "modes_given": "51 of 96", "bands": [{"assignment": "antisymmetric N–H stretch of hydrogen-bonded NH₂ on Si", "at": "N94", "modes": 1, "harmonic_per_cm": {"r²SCAN+rVV10": 3597, "rev-vdW-DF2": 3484, "PBEsol": 3501}, "with_anharmonicity_per_cm": 3436, "harmonic_with_D_per_cm": 2650, "normal_intensity_km_per_mol": {"r²SCAN+rVV10": 1.3, "rev-vdW-DF2": 1.2, "PBEsol": 2.1}, "bond_Å": {"r²SCAN+rVV10": 1.01, "rev-vdW-DF2": 1.02, "PBEsol": 1.022}, "force_constant_eV_per_Å2": 42.2}, {"assignment": "antisymmetric N–H stretch of NH₂ on Si", "at": "N103", "modes": 1, "harmonic_per_cm": {"r²SCAN+rVV10": 3590, "rev-vdW-DF2": 3480, "PBEsol": 3487}, "with_anharmonicity_per_cm": 3433, "harmonic_with_D_per_cm": 2644, "normal_intensity_km_per_mol": {"r²SCAN+rVV10": 1.9, "rev-vdW-DF2": 2.1, "PBEsol": 4.0}, "bond_Å": {"r²SCAN+rVV10": 1.012, "rev-vdW-DF2": 1.022, "PBEsol": 1.024}, "force_constant_eV_per_Å2": 41.7}, {"assignment": "antisymmetric N–H stretch of NH₂ on Si", "at": "N97", "modes": 1, "harmonic_per_cm": {"r²SCAN+rVV10": 3551, "rev-vdW-DF2": 3443, "PBEsol": 3465}, "with_anharmonicity_per_cm": 3393, "harmonic_with_D_per_cm": 2614, "normal_intensity_km_per_mol": {"r²SCAN+rVV10": 0.1, "rev-vdW-DF2": 0.1, "PBEsol": 0.2}, "bond_Å": {"r²SCAN+rVV10": 1.015, "rev-vdW-DF2": 1.025, "PBEsol": 1.025}, "force_constant_eV_per_Å2": 40.8}, {"assignment": "antisymmetric N–H stretch of weakly hydrogen-bonded NH₂ on Si", "at": "N91", "modes": 1, "harmonic_per_cm": {"r²SCAN+rVV10": 3527, "rev-vdW-DF2": 3418, "PBEsol": 3427}, "with_anharmonicity_per_cm": 3367, "harmonic_with_D_per_cm": 2595, "normal_intensity_km_per_mol": {"r²SCAN+rVV10": 0.8, "rev-vdW-DF2": 0.9, "PBEsol": 1.8}, "bond_Å": {"r²SCAN+rVV10": 1.016, "rev-vdW-DF2": 1.026, "PBEsol": 1.027}, "force_constant_eV_per_Å2": 40.3}, {"assignment": "symmetric N–H stretch of NH₂ on Si", "at": "N103", "modes": 1, "harmonic_per_cm": {"r²SCAN+rVV10": 3502, "rev-vdW-DF2": 3395, "PBEsol": 3379}, "with_anharmonicity_per_cm": 3345, "harmonic_with_D_per_cm": 2533, "normal_intensity_km_per_mol": {"r²SCAN+rVV10": 1.8, "rev-vdW-DF2": 1.4, "PBEsol": 0.2}, "bond_Å": {"r²SCAN+rVV10": 1.012, "rev-vdW-DF2": 1.022, "PBEsol": 1.024}, "force_constant_eV_per_Å2": 41.7}, {"assignment": "symmetric N–H stretch of NH₂ on Si", "at": "N97", "modes": 1, "harmonic_per_cm": {"r²SCAN+rVV10": 3463, "rev-vdW-DF2": 3359, "PBEsol": 3368}, "with_anharmonicity_per_cm": 3304, "harmonic_with_D_per_cm": 2505, "normal_intensity_km_per_mol": {"r²SCAN+rVV10": 1.3, "rev-vdW-DF2": 0.8, "PBEsol": 1.4}, "bond_Å": {"r²SCAN+rVV10": 1.016, "rev-vdW-DF2": 1.025, "PBEsol": 1.026}, "force_constant_eV_per_Å2": 40.6}, {"assignment": "symmetric N–H stretch of hydrogen-bonded NH₂ on Si", "at": "N94", "modes": 1, "harmonic_per_cm": {"r²SCAN+rVV10": 3448, "rev-vdW-DF2": 3330, "PBEsol": 3252}, "with_anharmonicity_per_cm": 3276, "harmonic_with_D_per_cm": 2496, "normal_intensity_km_per_mol": {"r²SCAN+rVV10": 1.0, "rev-vdW-DF2": 0.4, "PBEsol": 1.8}, "bond_Å": {"r²SCAN+rVV10": 1.013, "rev-vdW-DF2": 1.024, "PBEsol": 1.03}, "force_constant_eV_per_Å2": 40.6, "hydrogen_bond": "2.06 Å from H to N"}, {"assignment": "symmetric N–H stretch of weakly hydrogen-bonded NH₂ on Si", "at": "N91", "modes": 1, "harmonic_per_cm": {"r²SCAN+rVV10": 3422, "rev-vdW-DF2": 3312, "PBEsol": 3305}, "with_anharmonicity_per_cm": 3256, "harmonic_with_D_per_cm": 2478, "bond_Å": {"r²SCAN+rVV10": 1.018, "rev-vdW-DF2": 1.028, "PBEsol": 1.03}, "force_constant_eV_per_Å2": 39.7, "hydrogen_bond": "2.48 Å from H to N"}, {"assignment": "antisymmetric C–H stretch of CH₃ on Si", "at": "C107 C111 C115", "modes": 6, "harmonic_per_cm": {"r²SCAN+rVV10": 3086, "rev-vdW-DF2": 3002, "PBEsol": 3025}, "range_per_cm": [3071, 3102], "by_field_per_cm": {"normal": 3082, "in_plane": 3090}, "with_anharmonicity_per_cm": 2958, "harmonic_with_D_per_cm": 2282, "normal_intensity_km_per_mol": {"r²SCAN+rVV10": 34, "rev-vdW-DF2": 32, "PBEsol": 22}, "in_plane_intensity_km_per_mol": {"PBEsol": 44}, "bond_Å": {"r²SCAN+rVV10": 1.095, "rev-vdW-DF2": 1.103, "PBEsol": 1.104}, "force_constant_eV_per_Å2": 29.9}, {"assignment": "symmetric C–H stretch of CH₃ on Si", "at": "C107 C111 C115", "modes": 3, "harmonic_per_cm": {"r²SCAN+rVV10": 2998, "rev-vdW-DF2": 2921, "PBEsol": 2930}, "range_per_cm": [2995, 3008], "with_anharmonicity_per_cm": 2869, "harmonic_with_D_per_cm": 2153, "normal_intensity_km_per_mol": {"r²SCAN+rVV10": 4.7, "rev-vdW-DF2": 4.8, "PBEsol": 5.4}, "in_plane_intensity_km_per_mol": {"PBEsol": 58}, "bond_Å": {"r²SCAN+rVV10": 1.095, "rev-vdW-DF2": 1.104, "PBEsol": 1.105}, "force_constant_eV_per_Å2": 29.8}, {"assignment": "scissor of NH₂ on Si", "at": "N91 N94 N97 N103", "modes": 4, "harmonic_per_cm": {"r²SCAN+rVV10": 1552, "rev-vdW-DF2": 1509, "PBEsol": 1486}, "range_per_cm": [1531, 1587], "by_field_per_cm": {"normal": 1556, "in_plane": 1550}, "harmonic_with_D_per_cm": 1161}, {"assignment": "antisymmetric deformation of CH₃ on Si", "at": "C107 C111 C115", "modes": 6, "harmonic_per_cm": {"r²SCAN+rVV10": 1449, "rev-vdW-DF2": 1409, "PBEsol": 1387}, "range_per_cm": [1428, 1458], "harmonic_with_D_per_cm": 1045, "normal_intensity_km_per_mol": {"r²SCAN+rVV10": 5.3, "rev-vdW-DF2": 4.8, "PBEsol": 6.0}, "in_plane_intensity_km_per_mol": {"PBEsol": 17}}, {"assignment": "umbrella of CH₃ on Si", "at": "C107 C111 C115", "modes": 3, "harmonic_per_cm": {"r²SCAN+rVV10": 1255, "rev-vdW-DF2": 1227, "PBEsol": 1201}, "range_per_cm": [1246, 1265], "by_field_per_cm": {"normal": 1263, "in_plane": 1253}, "harmonic_with_D_per_cm": 996, "normal_intensity_km_per_mol": {"r²SCAN+rVV10": 16, "rev-vdW-DF2": 14, "PBEsol": 18}, "in_plane_intensity_km_per_mol": {"PBEsol": 92}}, {"assignment": "antisymmetric Si–N stretch of N on three Si", "at": "N72", "share_percent": 77, "mixed_with": "skeletal bend at Si on four N and Si (18%)", "modes": 1, "harmonic_per_cm": {"r²SCAN+rVV10": 1092, "rev-vdW-DF2": 1055, "PBEsol": 1061}, "harmonic_with_D_per_cm": 1092, "bond_Å": {"r²SCAN+rVV10": 1.73, "rev-vdW-DF2": 1.743, "PBEsol": 1.741}, "force_constant_eV_per_Å2": 17.9}, {"assignment": "rock of NH₂ on Si", "at": "N91 N94 N97 N103", "modes": 4, "harmonic_per_cm": {"r²SCAN+rVV10": 919, "rev-vdW-DF2": 906, "PBEsol": 909}, "range_per_cm": [882, 943], "harmonic_with_D_per_cm": 713}, {"assignment": "Si–N stretch of NH₂ on Si", "at": "N94 N103", "share_percent": 63, "mixed_with": "motion of the slab's own bonds (16%)", "modes": 2, "harmonic_per_cm": {"r²SCAN+rVV10": 859, "rev-vdW-DF2": 835, "PBEsol": 835}, "range_per_cm": [850, 862], "harmonic_with_D_per_cm": 818, "bond_Å": {"r²SCAN+rVV10": 1.719, "rev-vdW-DF2": 1.734, "PBEsol": 1.73}, "force_constant_eV_per_Å2": 21.2}, {"assignment": "rock of CH₃ on Si", "at": "C107 C111 C115", "share_percent": 63, "modes": 3, "harmonic_per_cm": {"r²SCAN+rVV10": 856, "rev-vdW-DF2": 836, "PBEsol": 828}, "range_per_cm": [836, 873], "by_field_per_cm": {"normal": 870, "in_plane": 853}}, {"assignment": "Si–N stretch of NH₂ on Si", "at": "N91 N97", "modes": 2, "harmonic_per_cm": {"r²SCAN+rVV10": 805, "rev-vdW-DF2": 783, "PBEsol": 786}, "range_per_cm": [796, 811], "harmonic_with_D_per_cm": 767, "bond_Å": {"r²SCAN+rVV10": 1.738, "rev-vdW-DF2": 1.752, "PBEsol": 1.749}, "force_constant_eV_per_Å2": 18.9}, {"assignment": "rock of CH₃ on Si", "at": "C107 C111 C115", "share_percent": 34, "mixed_with": "antisymmetric Si–N stretch of N on three Si (19%); skeletal bend at Si on three C and N (16%)", "modes": 1, "harmonic_per_cm": {"r²SCAN+rVV10": 792, "rev-vdW-DF2": 773, "PBEsol": 768}, "normal_intensity_km_per_mol": {"r²SCAN+rVV10": 0.8, "rev-vdW-DF2": 0.5, "PBEsol": 0.1}}, {"assignment": "rock of CH₃ on Si", "at": "C107 C111", "share_percent": 73, "modes": 1, "harmonic_per_cm": {"r²SCAN+rVV10": 756, "rev-vdW-DF2": 741, "PBEsol": 731}, "harmonic_with_D_per_cm": 607, "normal_intensity_km_per_mol": {"r²SCAN+rVV10": 0.4, "rev-vdW-DF2": 0.8, "PBEsol": 1.7}}, {"assignment": "wag of NH₂ on Si", "at": "N91", "share_percent": 70, "modes": 1, "harmonic_per_cm": {"r²SCAN+rVV10": 735, "rev-vdW-DF2": 728, "PBEsol": 755}}, {"assignment": "antisymmetric Si–C stretch of CH₃ on Si", "at": "C111 C115", "share_percent": 40, "mixed_with": "antisymmetric Si–N stretch of N on three Si (27%)", "coupling_percent": 6, "modes": 1, "harmonic_per_cm": {"r²SCAN+rVV10": 721, "rev-vdW-DF2": 703, "PBEsol": 706}, "normal_intensity_km_per_mol": {"r²SCAN+rVV10": 0.5, "rev-vdW-DF2": 0.5, "PBEsol": 0.3}, "bond_Å": {"r²SCAN+rVV10": 1.872, "rev-vdW-DF2": 1.884, "PBEsol": 1.878}, "force_constant_eV_per_Å2": 14.5}, {"assignment": "antisymmetric Si–C stretch of CH₃ on Si", "at": "C107 C111 C115", "share_percent": 49, "mixed_with": "rock of CH₃ on Si (35%)", "modes": 2, "harmonic_per_cm": {"r²SCAN+rVV10": 680, "rev-vdW-DF2": 666, "PBEsol": 659}, "range_per_cm": [676, 682], "normal_intensity_km_per_mol": {"r²SCAN+rVV10": 1.4, "rev-vdW-DF2": 7.0, "PBEsol": 11}, "bond_Å": {"r²SCAN+rVV10": 1.874, "rev-vdW-DF2": 1.885, "PBEsol": 1.878}, "force_constant_eV_per_Å2": 14.3}, {"assignment": "rock of CH₃ on Si", "at": "C107 C111 C115", "share_percent": 58, "mixed_with": "wag of NH₂ on Si (26%)", "modes": 1, "harmonic_per_cm": {"r²SCAN+rVV10": 661, "rev-vdW-DF2": 654}, "harmonic_with_D_per_cm": 498}, {"assignment": "wag of NH₂ on Si", "at": "N97", "share_percent": 54, "mixed_with": "rock of CH₃ on Si (20%)", "coupling_percent": 6, "modes": 1, "harmonic_per_cm": {"r²SCAN+rVV10": 660, "rev-vdW-DF2": 656}}, {"assignment": "symmetric Si–C stretch of CH₃ on Si", "at": "C107 C111 C115", "share_percent": 67, "coupling_percent": 7, "modes": 1, "harmonic_per_cm": {"r²SCAN+rVV10": 642, "rev-vdW-DF2": 624, "PBEsol": 628}, "harmonic_with_D_per_cm": 572, "normal_intensity_km_per_mol": {"r²SCAN+rVV10": 1.5, "rev-vdW-DF2": 0.3, "PBEsol": 0.1}, "in_plane_intensity_km_per_mol": {"PBEsol": 0.5}, "bond_Å": {"r²SCAN+rVV10": 1.873, "rev-vdW-DF2": 1.884, "PBEsol": 1.878}, "force_constant_eV_per_Å2": 14.3}], "strongest_left_out_for_their_coupling": ["torsion of NH₂ on Si", "wag of NH₂ on Si", "symmetric Si–N stretch of N on three Si", "skeletal bend at Si on three C and N"], "agreement": "rev-vdW-DF2's wavenumbers lie a mean 2.5% below r²SCAN+rVV10's, and it agrees on the order of 84 of 84 pairs of bands 20 to 200 cm⁻¹ apart. PBEsol's wavenumbers lie a mean 2.8% below r²SCAN+rVV10's, and it agrees on the order of 67 of 69 pairs of bands 20 to 200 cm⁻¹ apart."}, "difference_spectrum": {"about": "r²SCAN+rVV10's harmonic spectrum of the moving groups alone, after the step less before, for a field along the normal, with Gaussian lines 20 cm⁻¹ wide at half height. These are its largest peaks above 1150 cm⁻¹ that come from the bands given, each as the km/mol of one line of the same height. A band that only shifts makes a loss beside a gain, though one of the two can be too low or too weak to be listed. Gases aren't included. Nor are any groups that were held, whose intensities can change by as much or more, as an adsorbate screens or turns them.", "peaks": [{"per_cm": 3555, "loss": 2.0, "mostly": "N–H stretch of NH on two Si"}, {"per_cm": 3517, "mostly": "antisymmetric N–H stretch of weakly hydrogen-bonded NH₂ on Si"}, {"per_cm": 3478, "mostly": "symmetric N–H stretch of NH₂ on Si"}, {"per_cm": 3442, "mostly": "symmetric N–H stretch of weakly hydrogen-bonded NH₂ on Si"}, {"per_cm": 3421, "mostly": "symmetric N–H stretch of weakly hydrogen-bonded NH₂ on Si"}, {"per_cm": 3077, "gain": 23, "mostly": "antisymmetric C–H stretch of CH₃ on Si"}, {"per_cm": 3005, "gain": 3.8, "mostly": "symmetric C–H stretch of CH₃ on Si"}, {"per_cm": 1576, "mostly": "scissor of NH₂ on Si"}, {"per_cm": 1558, "mostly": "scissor of NH₂ on Si"}, {"per_cm": 1541, "mostly": "scissor of NH₂ on Si"}, {"per_cm": 1454, "mostly": "antisymmetric deformation of CH₃ on Si"}, {"per_cm": 1264, "gain": 15, "mostly": "umbrella of CH₃ on Si"}], "held_groups": "By PBEsol's forces in fields of ±0.1 V/Å, and with each bond as a local mode, the held bonds' stretches' summed normal intensity goes from 95 to 83 km/mol for 6 N–H."}, "run_times": ["r²SCAN+rVV10 relaxation in VASP, after a rough warm-up in PBEsol (105 atoms): 476 s on 16 vCPUs (AMD EPYC).", "r²SCAN+rVV10 force constants and dipole derivatives by finite differences in VASP, after a rough warm-up in PBEsol, 9 runs (105 atoms): 1,301 to 6,047 s each on 16 vCPUs (AMD EPYC, Intel Xeon).", "rev-vdW-DF2 relaxation in VASP, after a rough warm-up in PBEsol, 2 runs (105 to 117 atoms): 634 to 719 s each on 16 vCPUs (AMD EPYC).", "rev-vdW-DF2 force constants and dipole derivatives by finite differences in VASP, after a rough warm-up in PBEsol, 16 runs (105 to 117 atoms): 443 to 4,258 s each on 16 vCPUs (AMD EPYC, Intel Xeon).", "PBEsol relaxation in VASP, after a rough warm-up in PBEsol, 2 runs (105 to 117 atoms): 319 to 619 s each on 16 vCPUs (AMD EPYC).", "PBEsol force constants and dipole derivatives by finite differences in VASP, after a rough warm-up in PBEsol, 16 runs (105 to 117 atoms): 316 to 2,049 s each on 16 vCPUs (AMD EPYC, Intel Xeon).", "PBEsol Born charges by perturbation theory in VASP, after a rough warm-up in PBEsol, 2 runs (105 to 117 atoms): 1,082 to 1,097 s each on 16 vCPUs (AMD EPYC, Intel Xeon).", "PBEsol forces in two fields along the normal in VASP, after a rough warm-up in PBEsol, 2 runs (105 to 117 atoms): 211 to 266 s each on 16 vCPUs (AMD EPYC).", "r²SCAN+rVV10 relaxation in VASP, after a rough warm-up in PBEsol (117 atoms): 381 s on 32 vCPUs (Intel Xeon).", "r²SCAN+rVV10 force constants and dipole derivatives by finite differences in VASP, after a rough warm-up in PBEsol, 7 runs (117 atoms): 1,070 to 9,451 s each on 32 vCPUs (AMD EPYC, Intel Xeon)."]}